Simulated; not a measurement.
{"formula": "SrTaO3", "space_group": "P4/mbm", "property": "shifts of the vibrations at Γ with pressure", "method": {"name": "harmonic modes at Γ, from force constants by perturbation theory in r²SCAN, in cells with 2% less and more volume, with the shape and atoms relaxed", "program": "The DFT code, with our own scripts for the modes and their slopes", "known_error": "In our only test on a metal, Sb, the slope was nearly twice the measured one, while in 14 insulators without moments, half of 62 measured slopes, all under 10 cm⁻¹ per GPa, were met within 0.4."}, "notes": ["A Grüneisen parameter is −d ln ν/d ln V, and a slope is that times the frequency over the bulk modulus, both at zero pressure and 0 K.", "In our tests, two codes' Grüneisen parameters differed by up to 0.15 for lines above 170 cm⁻¹, and mostly by up to 0.4 for those from 90 to 150, and none under 90 was compared. For a line near 90 cm⁻¹ that pressure softens fast, they were −5.9 and −4.4.", "In our tests on 20 non-magnetic metals in r²SCAN, 1.5 times the k-points along each axis changed the highest line's Grüneisen parameter by 3% or less in 18, and by 10 and 14% in the other two.", "The k-points can move a metal's low modes far: in our tests a denser mesh raised one by half in one metal, and made a large imaginary one real in another.", "The values leave out spin–orbit coupling."], "caution": "Some of these results are doubtful; see the notes after them.", "structure": {"cell": {"a": 5.68, "c": 4.047}, "sites": [["Sr", "2c", 0, 0.5, 0.5], ["Ta", "2a", 0, 0, 0], ["O", "2b", 0, 0, 0.5], ["O", "4g", 0.2252, 0.7252, 0]], "relaxed_in": "r²SCAN", "starting_structure": "a calculated one from the Alexandria database"}, "values": {"highest_mode_slope_cm-1_per_GPa": 6.0, "highest_mode_gruneisen_parameter": 1.58, "least_gruneisen_parameter_of_modes_from_50_cm-1": 0.0, "modes": [{"frequency_cm-1": 88, "symmetry": "B1u", "allowed_in": "neither Raman nor infrared", "gruneisen_parameter": 5.0, "slope_cm-1_per_GPa": 2.4, "kinetic_energy_and_motion": "Sr 99%"}, {"frequency_cm-1": 91, "symmetry": "Eu", "allowed_in": "infrared", "gruneisen_parameter": 2.8, "slope_cm-1_per_GPa": 1.4, "kinetic_energy_and_motion": "Sr 81%"}, {"frequency_cm-1": 112, "symmetry": "Eu", "allowed_in": "infrared", "gruneisen_parameter": 4.5, "slope_cm-1_per_GPa": 2.7, "kinetic_energy_and_motion": "Sr 80%, Ta 16%"}, {"frequency_cm-1": 116, "symmetry": "A2u", "allowed_in": "infrared", "gruneisen_parameter": 6.2, "slope_cm-1_per_GPa": 3.8, "kinetic_energy_and_motion": "Sr 72%, Ta 21%"}, {"frequency_cm-1": 118, "symmetry": "A1g", "allowed_in": "Raman", "gruneisen_parameter": 11.0, "slope_cm-1_per_GPa": 7.0, "kinetic_energy_and_motion": "O 100%"}, {"frequency_cm-1": 127, "symmetry": "A1u", "allowed_in": "neither Raman nor infrared", "gruneisen_parameter": 0.0, "slope_cm-1_per_GPa": 0.0, "kinetic_energy_and_motion": "Ta 96%"}, {"frequency_cm-1": 205, "symmetry": "Eu", "allowed_in": "infrared", "gruneisen_parameter": 1.69, "slope_cm-1_per_GPa": 1.9, "kinetic_energy_and_motion": "Ta 71%, O 20%"}, {"frequency_cm-1": 308, "symmetry": "Eu", "allowed_in": "infrared", "gruneisen_parameter": 0.43, "slope_cm-1_per_GPa": 0.7, "kinetic_energy_and_motion": "O 99%"}, {"frequency_cm-1": 308, "symmetry": "Eg", "allowed_in": "Raman", "gruneisen_parameter": 1.08, "slope_cm-1_per_GPa": 1.8, "kinetic_energy_and_motion": "O 100%"}, {"frequency_cm-1": 322, "symmetry": "B1u", "allowed_in": "neither Raman nor infrared", "gruneisen_parameter": 1.11, "slope_cm-1_per_GPa": 1.9, "kinetic_energy_and_motion": "O 99%"}, {"frequency_cm-1": 343, "symmetry": "Eu", "allowed_in": "infrared", "gruneisen_parameter": 0.45, "slope_cm-1_per_GPa": 0.8, "kinetic_energy_and_motion": "O 80%, Ta 20%"}, {"frequency_cm-1": 352, "symmetry": "A2u", "allowed_in": "infrared", "gruneisen_parameter": 0.83, "slope_cm-1_per_GPa": 1.6, "kinetic_energy_and_motion": "O 81%, Ta 19%"}, {"frequency_cm-1": 378, "symmetry": "Eu", "allowed_in": "infrared", "gruneisen_parameter": 0.36, "slope_cm-1_per_GPa": 0.7, "kinetic_energy_and_motion": "O 81%, Ta 16%"}, {"frequency_cm-1": 422, "symmetry": "B2g", "allowed_in": "Raman", "gruneisen_parameter": 0.85, "slope_cm-1_per_GPa": 1.9, "kinetic_energy_and_motion": "O 100%"}, {"frequency_cm-1": 587, "symmetry": "A1u", "allowed_in": "neither Raman nor infrared", "gruneisen_parameter": 2.22, "slope_cm-1_per_GPa": 7.0, "kinetic_energy_and_motion": "O 96%; stretches Ta–O"}, {"frequency_cm-1": 622, "symmetry": "A2u", "allowed_in": "infrared", "gruneisen_parameter": 1.92, "slope_cm-1_per_GPa": 6.4, "kinetic_energy_and_motion": "O 97%; stretches Ta–O"}, {"frequency_cm-1": 622, "symmetry": "Eu", "allowed_in": "infrared", "gruneisen_parameter": 1.82, "slope_cm-1_per_GPa": 6.1, "kinetic_energy_and_motion": "O 97%; stretches Ta–O"}, {"frequency_cm-1": 646, "symmetry": "B1g", "allowed_in": "Raman", "gruneisen_parameter": 1.65, "slope_cm-1_per_GPa": 5.7, "kinetic_energy_and_motion": "O 100%; stretches Ta–O"}, {"frequency_cm-1": 711, "symmetry": "A2g", "allowed_in": "neither Raman nor infrared", "gruneisen_parameter": 1.58, "slope_cm-1_per_GPa": 6.0, "kinetic_energy_and_motion": "O 100%; stretches Ta–O"}], "bulk_modulus_GPa": 186, "percent_change_of_axes_for_1_percent_of_volume": {"a": 0.37, "c": 0.25}}, "ground_state": {"method": "r²SCAN", "program": "dft", "energy_above_hull_meV_per_atom": 72, "magnetic_order": "none"}, "notes_on_the_results": {"notes": ["If it's really a metal, free electrons largely hide the infrared lines.", "Its harmonic spectrum, by frozen waves, has a mode of 25i cm⁻¹ at Z, so the crystal may distort at 0 K, and all of this is for the undistorted structure."]}, "run_times": {"this_property": ["r²SCAN relaxation in a fixed cell, 5 runs (10 atoms, 648 k-points): from 6 s (1 step) to 15 s (4 steps) on 16 vCPUs (Intel Xeon), summing to 49 s.", "r²SCAN DFPT Γ-point phonons with their ground state, 3 runs (10 atoms, 648 k-points): 6.9 to 11 min each on 16 vCPUs (Intel Xeon), summing to 24 min.", "Together these used 6.7 vCPU-hours."]}}